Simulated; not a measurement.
{"formula": "Lu2O2(O2)", "space_group": "C2/m", "property": "point defect", "of": {"defect": "C on O's site", "site": ["O", "4i", 0.4042, 0, 0.5478]}, "method": {"name": "r²SCAN supercell at one k-point, searched from several starting structures in PBEsol, corrected for its size, and set against HSE06's band edges", "program": "VASP 6.6.1, with our DFT code for the band edges and the permittivity, and pydefect 0.10.1 for the correction", "known_error": "Twenty-four acceptors' levels were 0.26 eV from measured ones on average, and mostly too deep; formation energies were 0.5 eV off for Schottky and Frenkel pairs, nearly all in halides, and a like calculation of neutral oxygen vacancies was 0.8 eV off."}, "notes": ["The remaining notes are on the crystal's structure and ground state.", "The gap in r²SCAN is typically 20 to 30% too narrow, by our tests."], "caution": "Some of these results are doubtful; see the notes after them.", "values": {"host_band_gap_eV": 5.93, "stable_charges": [2, -1, -2], "transition_levels": [{"charges": "+2/-1", "above_valence_band_eV": 1.45, "below_conduction_band_eV": 4.47}, {"charges": "-1/-2", "above_valence_band_eV": 3.18, "below_conduction_band_eV": 2.75}], "formation_energy_with_fermi_level_at_valence_band_top_eV": {"+2": 4.98, "+1": 6.6, "-1": 9.34, "-2": 12.53}, "formation_energy_with_fermi_level_in_mid_gap_eV": 6.38, "growth_for_these_energies": {"chemical_potentials_from_elements_at_0_K_eV": {"C": -4.7, "O": 0.0}, "in_equilibrium_with": ["the phases into which the crystal would decompose, in its place", "solid Lu₂O₃ from the Materials Project", "solid Lu₂O₂(CO₃) (structure by analogy)"]}, "unpaired_electrons": {"+2": 0, "-1": 1, "-2": 0}, "capture_of_a_carrier": {"charge_before": -2, "captures": "hole", "zero_phonon_line_eV": 3.18, "relaxation_energy_eV": 1.01, "mean_phonon_energy_meV": 48, "huang_rhys_factor": 21.3, "classical_barrier_to_nonradiative_capture_eV": 1.16, "emission_peak_if_radiative_eV": 2.17, "emission_width_at_300_K_eV": 0.61}}, "structure": {"cell": {"a": 6.762, "b": 3.577, "c": 6.035, "beta": 95.77}, "sites": [["Lu", "4i", 0.1795, 0, 0.2278], ["O", "4i", 0.1454, 0, 0.8535], ["O", "4i", 0.4042, 0, 0.5478]], "relaxed_in": "r²SCAN", "starting_structure": "a calculated one from the Alexandria database"}, "ground_state": {"method": "r²SCAN", "program": "our DFT code", "energy_above_hull_meV_per_atom": 25, "magnetic_order": "none"}, "notes_on_the_results": {"notes": ["Charges from +2 to −2 were calculated, in a supercell of 72 atoms whose images lie 9.5 Å apart. There, at one mean-value k-point, away from Γ, VASP relaxed 17 defect structures with PBEsol, and then, with r²SCAN, the best at each charge that the defect held. A relaxation stops, often at its first step in the second functional, once it is predicted to gain under 4 meV more in the first or 8 meV in the second, and that gain is counted. One that runs out of steps may have up to 50 meV left. The size correction (after Kumagai and Oba) uses a static permittivity of 10.1 to 11.4 by axis. Of two sites it is on the one that is lowest at a charge of −2, by 5.64 eV in PBEsol. Its other charges were started only there, and on another site its levels may differ.", "Aligned by the mean electrostatic potential, HSE06's valence-band top lies 0.93 eV below r²SCAN's, and its conduction-band bottom 0.72 eV above r²SCAN's, whose gap is 4.28 eV with the supercell's settings. Unless it is said below, a deep level stays put while those edges move, so its depth changes by that edge's shift.", "The level (+2/−1) takes more than one electron at once (negative U), and there the charge +1 lies 0.16 eV higher and 0 lies 1.06 eV higher.", "At a charge of −2, it has 2 O at 1.31 Å, where O had 1 O at 1.47 Å, and lies 0.3 Å off the site, and one O atom has moved 1.8 Å towards the defect's site. At a charge of −1, with one unpaired electron and 86% of the atoms' spin on two O, it has 2 O at 1.30 Å, where O had 1 O at 1.47 Å, and lies 0.3 Å off the site, and one O atom has moved 1.8 Å towards the defect's site. At a charge of +2, it has 1 O at 1.17 Å, where O had 1 O at 1.47 Å, and lies 0.6 Å off the site.", "By these energies the crystal can't form from O₂ at 1000 K and 1 bar (−1.10 eV for O), so, of the growths that its competing phases allow, the one that needs the least of that gas is taken, whether or not it is the best. These energies put the crystal 20 meV per atom above its competing phases of other formulas, which is within the functional's error, so it is taken as level with them, which narrows the chemical potentials' range or fixes them.", "At a charge of −2 the defect can capture a hole from the valence-band top, which frees 3.18 eV. The atoms then move, by 2.8 amu^½ Å in mass-weighted distance, and give 1.01 eV to phonons, so the emission peaks at 2.17 eV. Of that relaxation, 0.25 eV is the correction for the cell's size, mostly for the ions' polarisation beyond it. The motion and its forces are only those within the cell. By the forces that set off that motion, the phonons' mean energy is 48 meV, and so the Huang–Rhys factor is 21. That makes the band 0.52 eV wide at half its height in the cold, and 0.61 eV at 300 K. The two states' parabolas cross 1.2 eV up, which is the classical barrier to capture without light. Any error in HSE06's gap passes into these energies. Stiff modes rule the phonons' mean energy, so the Huang–Rhys factor is a lower bound. The hole is taken from its band's edge, though by this method it first traps itself in this crystal, by 0.62 eV, which would lower the zero-phonon line by as much. In our tests in GaN, this method's emission peaks were 0.15 to 0.9 eV too low.", "At a charge of −2 at least one starting structure didn't settle, or rearranged the whole cell, and is left out.", "With the Fermi level at the valence-band top, the formation energy is 8.95 eV at a charge of 0. By these runs that charge is never stable.", "By this method, the last electron at a charge of −2 is bound hardly more deeply, if at all, than one that traps itself in the perfect crystal, which gains 2.67 eV with its self-interaction avoided. So it may belong or pass to the host, and that charge may not be stable. Only the nearest neighbours are listed, so longer bonds may be left out. HSE06 often makes so wide a gap too narrow, by a few tenths of an eV or, in the widest, by over 2 eV, so levels may lie further from one edge or both than is given, and one just inside the true gap may be missed. The edges' error also passes into the formation energies of charged states, and of those with a shallow or localised carrier."]}, "run_times": {"this_property": ["Our DFT code, r²SCAN single point (6 atoms, 128 k-points): 6 s on 4 vCPUs (AMD EPYC).", "Our DFT code, HSE06 single point with band energies (6 atoms, 81 k-points, bands at 8 k-points): 38 s on 16 vCPUs (Intel Xeon).", "Our DFT code, r²SCAN single point with band energies (6 atoms, 256 k-points, bands at 4 k-points): 7 s on 4 vCPUs (Intel Xeon Platinum 8488C).", "Our DFT code, r²SCAN DFPT Γ-point phonons, permittivity and Born charges with their ground state (6 atoms, 128 k-points, further k-points of its own for the field's response): 11 s on 16 vCPUs (AMD EPYC).", "pydefect, finite-size charge corrections, 30 runs: 2 to 6 s each on 4 vCPUs, summing to 85 s.", "Its runs, timed or not, include those on the perfect crystal, and any on an element, but not those behind its hull of competing phases."]}}